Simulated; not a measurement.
{"formula": "CaCrF5", "space_group": "P2_1/c", "property": "electronic permittivity and Born charges", "method": {"name": "HSE06 perturbation theory, with the ions held, on the structure from r²SCAN+U (U = 1 eV on Cr), in its magnetic order", "program": "dft", "known_error": "In our tests of HSE06 on 15 magnetic insulators, beside four in which it gave no value or didn't finish, the electronic permittivity was typically 6% from the measured one, and no crystal's mean error was much over 10%, except in two compounds of Eu, whose values were 20 and 51% too high."}, "notes": ["The indices and the reflectance, at normal incidence, hold well below the gap and above the vibrations, and the polarisability is by Clausius and Mossotti's relation. A single permittivity is a mean over directions, and the single index and the reflectance follow from the mean electronic permittivity. The principal indices are listed lowest first, and the birefringence is their spread.", "Tensors have x along a and y in the plane of a and b, and a Born tensor is that of the atom at its site's listed position, with a row for each direction of the field. An element's sites are numbered in the structure's order.", "The structure's stability wasn't tested in HSE06.", "The remaining notes are on the crystal's structure and ground state.", "In our tests on five chlorides and bromides, the gap in r²SCAN with a U was up to 1.5 eV too narrow. We have tested no fluoride, whose gap may be several eV too narrow.", "r²SCAN+U can choose the wrong magnetic order, or give one to a crystal that really has none."], "caution": "The crystal's structure or ground state is in some doubt; see the notes after the results.", "values": {"electronic_permittivity": 2.18, "refractive_index": 1.48, "principal_refractive_indices": [1.468, 1.479, 1.482], "birefringence": 0.014, "reflectance_below_the_gap": 0.037, "electronic_polarisability_Å3_per_formula_unit": 6.53, "electronic_permittivity_tensor": [[2.18, 0, 0.01], [0, 2.2, 0], [0.01, 0, 2.16]], "born_charges_e": [{"site": "Ca", "mean": 2.48, "tensor": [[2.54, 0, 0.07], [-0.15, 2.54, -0.04], [0.08, 0.01, 2.38]]}, {"site": "Cr", "mean": 3.18, "tensor": [[3.15, -0.11, 0.01], [0.02, 3.21, -0.01], [0, 0.21, 3.19]]}, {"site": "F1", "mean": -1.14, "tensor": [[-1.22, -0.58, 0.02], [-0.53, -1.2, -0.1], [0.04, -0.12, -0.99]]}, {"site": "F2", "mean": -1.16, "tensor": [[-1.02, -0.53, -0.09], [-0.49, -1.32, -0.3], [-0.1, -0.31, -1.13]]}, {"site": "F3", "mean": -1.12, "tensor": [[-1.48, -0.65, -0.27], [-0.69, -1.15, -0.22], [-0.23, -0.19, -0.71]]}, {"site": "F4", "mean": -1.14, "tensor": [[-0.76, -0.13, 0.49], [-0.13, -0.68, -0.02], [0.49, -0.01, -1.97]]}, {"site": "F5", "mean": -1.12, "tensor": [[-1.21, -0.62, -0.23], [-0.65, -1.38, -0.29], [-0.27, -0.3, -0.76]]}]}, "structure": {"cell": {"a": 5.44, "b": 10.102, "c": 7.498, "beta": 109.72}, "sites": [["Ca", "4e", 0.0312, 0.0204, 0.2551], ["Cr", "4e", 0.3919, 0.2459, 0.5996], ["F", "4e", 0.105, 0.122, 0.5556], ["F", "4e", 0.1466, 0.1123, 0.004], ["F", "4e", 0.3266, 0.6399, 0.362], ["F", "4e", 0.3617, 0.2007, 0.3412], ["F", "4e", 0.3844, 0.603, 0.8074]], "relaxed_in": "r²SCAN+U (U = 1 eV on Cr)", "starting_structure": "a calculated one from the Alexandria database"}, "ground_state": {"method": "r²SCAN+U", "program": "dft", "energy_above_hull_meV_per_atom": 9, "magnetic_order": "ferromagnetic", "kind_of_order_is_decided_in_this_method": false}, "notes_on_the_results": {"notes": ["The remaining notes are on the crystal's structure and ground state.", "The magnetic order is undecided, since the lowest states are too close to rank with confidence.", "The gap depends on the order: in r²SCAN+U and on the same k-points, another state, with opposed spins and no net moment, has a gap that is 0.46 eV wider."]}, "run_times": {"this_property": ["HSE06 single point (28 atoms, 6 k-points, spin-polarised): 22 s on 16 vCPUs (Intel Xeon).", "HSE06 DFPT permittivity and Born charges with their ground state (28 atoms, 6 k-points, further k-points of its own for the field's response, spin-polarised): 13 min on 16 vCPUs (Intel Xeon).", "Together these used 3.7 vCPU-hours."]}}